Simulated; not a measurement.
{"property": "formation energy and charge levels of a defect in a 2D semiconductor or insulator", "host": "monolayer HfS₂ (1T)", "formula": "HfS2", "defect": "an interstitial of Al inside the layer", "symbol": "Al_i", "series": ["Interstitials in monolayer HfS₂, with what is put in changing", "Monolayers with Al as an interstitial, with the host changing"], "method": "Plane-wave PAW DFT in our DFT code, on a free-standing monolayer that repeats only in its plane, with no symmetry and no vibrations. r²SCAN+rVV10 made 90 rough relaxations in a cell of 36 sites at one k-point, from different sites, remade bonds, random moves and net spins, and from the lowest neutral shapes among 120 relaxations in a learned potential. The search had no starts from the learned potential PET-MAD. In 3,051 other cases its starts gave a neutral form over 0.1 eV (4% of a typical gap) below the other first starts' in 1.0%, and such a form of another defect in 2.4%. That test covered only neutral states. r²SCAN+rVV10 relaxed the lowest few at each charge in the main cell of 108 sites at Γ, and HSE06, which has no dispersion here, relaxed the lowest few of those, and each charge's shape at the next. r²SCAN+rVV10 also tried HSE06's lowest. rev-vdW-DF2 relaxed only r²SCAN+rVV10's lowest, or failing that HSE06's. Each of these three functionals has its own lattice, which is held. Forces were brought under 0.025 eV/Å. The charges from −2 to +2 were tried. The screened hybrid is a single point on HSE06's structure. It is r²SCAN with a share of exact exchange that follows the sheet's calculated screening, from 10% at short range to 100% at long range. Spin–orbit coupling is only in the values that name it, which are single points with any moment along the normal. Each listed charge's lowest state in the main cell was tested by our DFT code's search for lower electronic states. A charged cell is corrected to a lone defect by our own form of the dielectric-slab correction (after Komsa and others, Phys. Rev. X 4, 031044), with r²SCAN+rVV10's static polarisabilities and the far atoms' potentials.", "lab_check_and_known_error": "This kind missed its lab check for levels, sites and ionisation energies, and passed it for the type of doping. The levels were measured by tunnelling in Mo and W dichalcogenides on substrates, while these sheets are free, and are themselves uncertain by 0.1 to 0.35 eV. With spin–orbit shifts added, HSE06's one-electron levels missed 21 measured depths by 0.30 eV on average (14% of the gap, against a mark of 10%), mostly by being shallower, and ordered 87% of clearly different pairs rightly. Its charge transition levels missed 12 by 0.29 eV (15%), the screened hybrid's by 0.27 (14%), and both ordered only 55% rightly. HSE06 had the measured type of doping in 24 of 26 cases, and the site, shape or spin in 10 of 14, some of them measured on thicker crystals, and two hosts' ionisation energies missed by 3% on average. Before doubtful measurements were set aside those were 25 of 29, 10 of 15 and, for three hosts, 6%. No formation energy was checked against a measurement. In r²SCAN+rVV10, and mostly in Mo and W dichalcogenides, a cell about twice as large moved formation energies and levels by 0.02 eV on average (under 1% of the mean energy or gap), though a shallow carrier's can move by 0.2. In that functional VASP repeated 49 formation energies to 0.02 eV on average (0.7% of their mean size), and 99 levels to under 0.01 eV (0.3% of the gap). In 59 cases from across this kind, a search with three times the starts found an HSE06 state that was over 0.1 eV lower (4% of a typical gap) at 10 of 195 charges, by up to 0.85 eV, though at none in a Mo or W dichalcogenide.", "definitions": "A defect counts as named while its guests stay near their sites and no other atom leaves its own by most of a bond. Other defects of the same atoms, such as swaps, weren't searched in full. Charge transition levels are thermodynamic, between the lowest shapes and spins found at each charge, and include the weakly screened energy of charging a sheet in vacuum. Of the band gaps, only the screened hybrid's and G₀W₀'s have that energy too, so a level just beyond another method's edge (a negative depth) can be inside a free sheet's gap. The screened hybrid's depths can be a few tenths of an eV too large, as its gap is mostly wider than G₀W₀'s and lacks spin–orbit coupling. A substrate or a dielectric would narrow the gap, and make donors and acceptors shallower. A carrier spreads over the cell if its mean weight on the outer half of the atoms is over 60% of that on all. A charge that is only such a carrier isn't counted, and a method that doesn't hold a charge has no value for its levels. A defect that is positive at mid-gap acts as a donor, and one that is negative as an acceptor, while a neutral one may still be a deep trap. There two charges are given where a level lies within 0.1 eV, and a neutral defect's spread carrier counts as given up. The screening length is 2π times the in-plane polarisability. One-electron levels are Kohn–Sham eigenvalues above that method's valence band, aligned by the far atoms with no charge correction. They're among the ten bands on either side of the last filled one, less those that spread over the cell. Without spin or spin–orbit coupling each holds two electrons. HSE06's solid reservoirs have r²SCAN+rVV10's cells, which are scaled to its own minimum unless they hold layers, chains or molecules. In a limit that is rich in one of the host's elements, the monolayer sets the other's, and no further compound is considered. A method in which the monolayer is unstable against its elements has no such limits. Heights count from the bent sheet, and nearest atoms are in Å from the defect's middle, with z along the normal. Moments are Hirshfeld's. A small v is a vacancy.", "notes": ["In HSE06 and r²SCAN+rVV10 neutral Al_i is metastable, since the same atoms are lower as another defect, which is described at the end. No barrier between them was calculated, and no other neutral value is of that form.", "At the charge -1, HSE06 didn't hold a further electron at the defect, though a run held it with the same atoms as another defect.", "At the charge -2, r²SCAN+rVV10 didn't hold a further electron at the defect.", "The charge +3 wasn't tried, and may be stable too."], "host_values": {"lattice_constants_Å": {"HSE06": [3.649], "r²SCAN+rVV10": [3.633], "rev-vdW-DF2": [3.629]}, "bonds_in_HSE06_Å": {"Hf–S": [2.55]}, "band_gap_eV": {"HSE06": 2.18, "screened hybrid": 3.05, "r²SCAN+rVV10": 1.63, "rev-vdW-DF2": 1.22, "r²SCAN+rVV10 with spin–orbit coupling": 1.56, "G₀W₀ from r²SCAN, on HSE06's structure": 3.04}, "valence_band_from_the_vacuum_eV": {"HSE06": -7.06, "screened hybrid": -7.5, "r²SCAN+rVV10": -6.71, "rev-vdW-DF2": -6.52, "r²SCAN+rVV10 with spin–orbit coupling": -6.64}, "static_screening_length_in_r²SCAN+rVV10_Å": 101.8, "carriers_trapped_by_the_perfect_sheet": {"about": "In the same cells and methods, the sheet with no defect was searched for a pair of holes or of electrons that traps itself, from joined atoms and broken bonds, and in HSE06 for a single carrier, from a few distortions. A positive depth means that they are lower trapped than in the band, and a negative one that the state is metastable. No barrier to trapping was calculated, and none of this was checked against a measurement.", "states": [{"carriers": "two holes", "structure_in_HSE06": "Of the host's atoms, these have drawn together: S–S from 3.65 to 2.09 Å. Of the host's atoms, these have drawn apart: Hf–S from 2.55 to 3.66 Å (×2). The sheet bends by 0.2 Å across the cell.", "transition": "(+2/0)", "above_the_valence_band_eV": {"HSE06": -0.27, "screened hybrid": 0.06, "r²SCAN+rVV10": -0.7}}]}, "formation_energy_eV_per_formula_unit": {"HSE06": -5.32, "r²SCAN+rVV10": -5.21, "rev-vdW-DF2": -4.72}}, "formation_energy_when_neutral_eV": {"caution": "Some of these results are doubtful; see the notes after them.", "from fcc Al": {"HSE06": 2.71, "r²SCAN+rVV10": 2.67, "rev-vdW-DF2": 2.28}, "notes_on_the_results": {"caution": ["A carrier spreads over the cell, so this value depends on the cell's size. In r²SCAN+rVV10 it moves by +0.12 eV from Γ to the zone's boundary. At the charge 0 the same atoms were 1.3 eV lower as another defect, in HSE06, which isn't counted."]}}, "energy_released_as_the_free_neutral_atom_joins_the_sheet_eV": {"HSE06": 0.72, "r²SCAN+rVV10": 1.07, "rev-vdW-DF2": 1.07}, "charge_with_the_Fermi_level_at_mid_gap": {"HSE06": "+2 or +1", "screened hybrid": "+2 or +1", "r²SCAN+rVV10": "+2 or +1", "rev-vdW-DF2": "+2 or +1"}, "charges_stable_within_the_gap": {"HSE06": [2, 1, 0], "screened hybrid": [2, 1, 0]}, "charge_transition_levels": [{"transition": "(+2/+1)", "caution": "Some of these results are doubtful; see the notes after them.", "from_the_vacuum_eV": {"HSE06": -5.94, "screened hybrid": -5.97, "r²SCAN+rVV10": -5.9, "rev-vdW-DF2": -5.98, "r²SCAN+rVV10 with spin–orbit coupling": -5.9}, "above_the_valence_band_eV": {"HSE06": 1.12, "screened hybrid": 1.53, "r²SCAN+rVV10": 0.81, "rev-vdW-DF2": 0.54, "r²SCAN+rVV10 with spin–orbit coupling": 0.74}, "below_the_conduction_band_eV": {"HSE06": 1.07, "screened hybrid": 1.53, "r²SCAN+rVV10": 0.82, "rev-vdW-DF2": 0.69, "r²SCAN+rVV10 with spin–orbit coupling": 0.82}, "notes_on_the_results": {"caution": ["At the charge +2 the same atoms were 1.2 eV lower as another defect, in r²SCAN+rVV10's rough search, which isn't counted."]}}, {"transition": "(+1/0)", "caution": "Some of these results are doubtful; see the notes after them.", "from_the_vacuum_eV": {"HSE06": -5.13, "screened hybrid": -5.1, "r²SCAN+rVV10": -5.3, "rev-vdW-DF2": -5.5, "r²SCAN+rVV10 with spin–orbit coupling": -5.29}, "above_the_valence_band_eV": {"HSE06": 1.93, "screened hybrid": 2.39, "r²SCAN+rVV10": 1.41, "rev-vdW-DF2": 1.02, "r²SCAN+rVV10 with spin–orbit coupling": 1.35}, "below_the_conduction_band_eV": {"HSE06": 0.25, "screened hybrid": 0.66, "r²SCAN+rVV10": 0.21, "rev-vdW-DF2": 0.2, "r²SCAN+rVV10 with spin–orbit coupling": 0.21}, "notes_on_the_results": {"caution": ["A carrier spreads over the cell, so this is a shallow, band-like level whose depth is mostly set by the cell's size, above all in the screened hybrid. In r²SCAN+rVV10 it moves by +0.05 eV from Γ to the zone's boundary. At the charge 0 the same atoms were 1.3 eV lower as another defect, in HSE06, which isn't counted."]}}], "agreement_of_the_methods": "HSE06, r²SCAN+rVV10 and rev-vdW-DF2 agree on the sign of the formation energy from the elements, and span 0.43 eV, or 16% of the largest. HSE06, screened hybrid, r²SCAN+rVV10 and rev-vdW-DF2 agree on its charge at mid-gap, though a level lies close to there. From the vacuum, the 4 functionals' (+2/+1) levels span 0.08 eV, or 4% of HSE06's gap. From the vacuum, the 4 functionals' (+1/0) levels span 0.40 eV, or 18% of HSE06's gap.", "states": [{"charge": 2, "method": "HSE06", "net_spin_μB": 1, "structure": "One Hf lies 1.39 Å along the normal and 0.60 Å sideways from a site of Hf, with 4 S at 2.40 (×2), 2.47 and 2.54 Å, 1 Al at 2.80 Å and 4 Hf at 3.48 (×2) and 4.08 (×2) Å. From it, that site's other neighbours are 2 S at 4.15 Å. One Al lies 1.08 Å along the normal and 0.56 Å sideways from a site of Hf, with 4 S at 2.20 (×2), 2.34 and 2.48 Å and 3 Hf at 2.80 and 3.40 (×2) Å. The sheet bends by 0.3 Å across the cell.", "largest_moments_μB": ["Hf 0.46", "Al 0.09", "S 0.09", "S 0.08"], "Bader_charges_e": ["Hf +1.92", "Al +2.29"], "one_electron_levels_in_the_gap_eV": {"HSE06": ["1.14: up, filled, 52% on Hf, 38% on S, 10% on Al"], "r²SCAN+rVV10 with spin–orbit coupling": ["0.90: filled", "1.47: empty"]}, "charge_correction_eV": 2.01, "nearest_atoms": ["Hf -0.51 0.29 1.53", "Al 0.49 -0.29 -1.02", "S -1.52 0.88 -0.73", "S 1.60 -0.92 1.11", "S 1.98 1.20 -1.67", "S -0.05 -2.31 -1.67", "S 0.14 2.57 1.95", "S -2.16 -1.40 1.95", "Hf 1.83 -3.29 -0.17", "Hf 3.77 0.06 -0.17", "Hf -1.79 3.31 0.35", "Hf -3.76 -0.10 0.35", "S -3.55 2.05 1.72", "S 3.62 -2.09 -1.51", "Hf 1.90 3.25 0.06", "Hf -1.87 -3.27 0.06"], "next_states_found": [{"higher_by_eV": {"HSE06": 0.39}, "net_spin_μB": 1, "structure": "One Hf lies 1.78 Å along the normal from a site of Hf, with 3 S at 2.38 Å, 1 Al at 2.95 Å and 6 Hf at 4.17 Å. From it, that site's other neighbours are 3 S at 3.96 Å. One Al lies 1.16 Å along the normal from a site of Hf, with 3 S at 2.21 Å and 1 Hf at 2.95 Å."}]}, {"charge": 1, "method": "HSE06", "net_spin_μB": 0, "structure": "One Hf lies 1.87 Å along the normal from a site of Hf, with 3 S at 2.41 Å, 1 Al at 2.67 Å and 6 Hf at 4.17 Å. From it, that site's other neighbours are 3 S at 4.03 Å. One Al lies 0.79 Å along the normal from a site of Hf, with 3 S at 2.29 Å and 1 Hf at 2.67 Å.", "Bader_charges_e": ["Hf +1.25", "Al +2.10"], "one_electron_levels_in_the_gap_eV": {"HSE06": ["0.79: filled, 47% on Hf, 28% on S, 25% on Al"], "r²SCAN+rVV10 with spin–orbit coupling": ["0.71 (×2): filled"]}, "charge_correction_eV": 0.54, "nearest_atoms": ["Hf 0.00 0.00 -1.94", "Al 0.00 0.00 0.72", "S 1.88 -1.09 1.45", "S -1.88 -1.09 1.45", "S 0.00 2.17 1.45", "S 2.08 1.20 -1.71", "S 0.00 -2.40 -1.70", "S -2.08 1.20 -1.71", "Hf -1.83 3.22 -0.02", "Hf -3.70 -0.02 -0.03", "Hf 1.87 -3.19 -0.02", "Hf 1.83 3.22 -0.03", "Hf 3.70 -0.02 -0.02", "Hf -1.87 -3.19 -0.02"], "next_states_found": [{"higher_by_eV": {"HSE06": 0.17}, "net_spin_μB": 0, "structure": "One Hf lies 1.36 Å along the normal and 0.53 Å sideways from a site of Hf, with 4 S at 2.41 (×2), 2.48 and 2.67 Å, 1 Al at 2.66 Å and 4 Hf at 3.48 (×2) and 4.02 (×2) Å. From it, that site's other neighbours are 2 S at 4.08 Å. One Al lies 1.03 Å along the normal and 0.50 Å sideways from a site of Hf, with 4 S at 2.21 (×2), 2.40 and 2.57 Å and 3 Hf at 2.66 and 3.42 (×2) Å. The sheet bends by 0.3 Å across the cell."}, {"higher_by_eV": {"HSE06": 0.27}, "net_spin_μB": 2, "structure": "One Hf lies 1.45 Å along the normal and 1.19 Å sideways from a site of Hf, with 5 S at 2.42 (×2), 2.51, 2.68 and 2.76 Å, 1 Al at 3.02 Å and 2 Hf at 3.14 Å. From it, that site's other neighbours are 2 S at 4.43 Å. One Al lies 0.98 Å along the normal and 0.52 Å sideways from a site of Hf, with 4 S at 2.22 (×2), 2.30 and 2.33 Å and 3 Hf at 3.02 and 3.36 (×2) Å. The sheet bends by 0.3 Å across the cell."}]}, {"charge": 0, "method": "HSE06", "net_spin_μB": 1, "structure": "One Hf lies 1.86 Å along the normal from a site of Hf, with 3 S at 2.41 Å, 1 Al at 2.67 Å and 6 Hf at 4.16 Å. From it, that site's other neighbours are 3 S at 4.02 Å. One Al lies 0.81 Å along the normal from a site of Hf, with 3 S at 2.29 Å and 1 Hf at 2.67 Å.", "Bader_charges_e": ["Hf +1.24", "Al +2.10"], "electrons_spread_over_the_cell": 1, "one_electron_levels_in_the_gap_eV": {"HSE06": ["0.75: up, filled, 47% on Hf, 28% on S, 25% on Al", "0.75: down, filled, 47% on Hf, 28% on S, 25% on Al"], "r²SCAN+rVV10 with spin–orbit coupling": ["0.66 (×2): filled"]}, "nearest_atoms": ["Hf 0.00 0.00 -1.93", "Al 0.00 0.00 0.74", "S 1.88 -1.09 1.45", "S -1.88 -1.09 1.45", "S 0.00 2.17 1.46", "S 0.00 -2.40 -1.71", "S 2.08 1.20 -1.71", "S -2.08 1.20 -1.71", "Hf -1.83 3.21 -0.03", "Hf 1.83 3.22 -0.03", "Hf 1.87 -3.20 -0.03", "Hf -3.71 -0.03 -0.03", "Hf 3.70 -0.03 -0.03", "Hf -1.87 -3.20 -0.03"], "next_states_found": [{"higher_by_eV": {"HSE06": 0.09}, "net_spin_μB": 1, "structure": "One Hf lies 1.52 Å along the normal and 1.36 Å sideways from a site of Hf, with 5 S at 2.42 (×2), 2.52, 2.57 and 2.97 Å, 2 Hf at 3.06 Å and 1 Al at 3.10 Å. From it, that site's other neighbours are 2 S at 4.54 Å. One Al lies 0.89 Å along the normal and 0.50 Å sideways from a site of Hf, with 4 S at 2.23 (×2), 2.29 and 2.31 Å and 3 Hf at 3.10 and 3.34 (×2) Å. The sheet bends by 0.3 Å across the cell."}, {"higher_by_eV": {"HSE06": 0.18}, "net_spin_μB": 1, "structure": "One Hf lies 1.34 Å along the normal and 0.53 Å sideways from a site of Hf, with 4 S at 2.41 (×2), 2.49 and 2.67 Å, 1 Al at 2.64 Å and 4 Hf at 3.48 (×2) and 4.02 (×2) Å. From it, that site's other neighbours are 2 S at 4.06 Å. One Al lies 1.04 Å along the normal and 0.49 Å sideways from a site of Hf, with 4 S at 2.21 (×2), 2.40 and 2.60 Å and 3 Hf at 2.64 and 3.43 (×2) Å. The sheet bends by 0.3 Å across the cell."}]}], "lowest_neutral_shapes_of_the_search": [{"method": "r²SCAN+rVV10, roughly, in the small cell", "above_the_lowest_eV": 0.0, "net_spin_μB": 1, "structure": "One Hf lies 1.83 Å along the normal from a site of Hf, with 3 S at 2.40 Å, 1 Al at 2.67 Å and 6 Hf at 4.12 (×4) and 4.16 (×2) Å. From it, that site's other neighbours are 3 S at 4.00 (×2) and 4.02 Å. One Al lies 0.84 Å along the normal from a site of Hf, with 3 S at 2.29 Å and 1 Hf at 2.67 Å."}, {"method": "r²SCAN+rVV10, roughly, in the small cell", "above_the_lowest_eV": 0.13, "net_spin_μB": 1, "structure": "One Hf lies 1.17 Å along the normal and 0.30 Å sideways from a site of Hf, with 4 S at 2.42 (×2), 2.45 and 2.74 Å, 1 Al at 2.64 Å and 6 Hf at 3.59, 3.61, 3.93 (×2), 4.11 and 4.16 Å. From it, that site's other neighbours are 2 S at 3.83 and 3.93 Å. One Al lies 1.35 Å along the normal and 0.40 Å sideways from a site of Hf, with 3 S at 2.21 (×2) and 2.30 Å and 2 Hf at 2.64 and 3.51 Å."}, {"method": "r²SCAN+rVV10, roughly, in the small cell", "above_the_lowest_eV": 0.13, "net_spin_μB": 1, "structure": "One Hf lies 1.44 Å along the normal and 1.31 Å sideways from a site of Hf, with 5 S at 2.40 (×2), 2.54, 2.63 and 2.94 Å, 1 Al at 3.00 Å and 2 Hf at 3.07 Å. From it, that site's other neighbours are 2 S at 4.45 Å. One Al lies 0.91 Å along the normal and 0.49 Å sideways from a site of Hf, with 4 S at 2.21 (×2), 2.31 and 2.35 Å and 3 Hf at 3.00 and 3.35 (×2) Å."}, {"method": "r²SCAN+rVV10, roughly, in the small cell", "above_the_lowest_eV": 0.13, "net_spin_μB": 1, "structure": "One Hf lies 1.28 Å along the normal and 0.57 Å sideways from a site of Hf, with 4 S at 2.40 (×2), 2.47 and 2.66 Å, 1 Al at 2.65 Å and 4 Hf at 3.42 (×2), 3.97 and 3.99 Å. From it, that site's other neighbours are 2 S at 4.04 Å. One Al lies 1.10 Å along the normal and 0.48 Å sideways from a site of Hf, with 4 S at 2.21 (×2), 2.36 and 2.63 Å and 3 Hf at 2.65, 3.42 and 3.45 Å. The sheet bends by 0.2 Å across the cell."}], "the_same_neutral_atoms_as_another_defect": {"lower_by_eV": {"HSE06": 1.33, "r²SCAN+rVV10": 1.31}, "method": "HSE06", "net_spin_μB": 1, "structure": "One Al lies 1.70 Å beyond the sheet's outer plane of atoms, in line with a site of S on the sheet's far side along the normal, with 3 S at 2.63 and 2.66 (×2) Å."}, "run_times": ["r²SCAN+rVV10 single point in our DFT code (36 atoms): 14 s on 4 vCPUs (AMD EPYC).", "r²SCAN+rVV10 rough relaxations of the search, up to eight in turn, in our DFT code, 21 runs (37 atoms): 67 to 1,501 s each on 4 vCPUs (AMD EPYC 9755).", "relaxations with a learned potential, and not DFT (37 atoms): 3 s on one shared H100.", "r²SCAN+rVV10 single point in our DFT code, 5 runs (108 to 109 atoms): 43 to 209 s each on 16 vCPUs (AMD EPYC, AMD EPYC 9755).", "r²SCAN+rVV10 relaxation in our DFT code, 13 runs (109 atoms): 140 to 2,137 s each on 16 vCPUs (AMD EPYC 9755, Intel Xeon 6975P-C, Intel Xeon Platinum 8488C).", "HSE06 single point in our DFT code (108 atoms): 17 s on one H200.", "HSE06 relaxation in our DFT code, 16 runs (109 atoms): 16 to 26 s each on one H100.", "r²SCAN+rVV10 search for a lower electronic state in our DFT code, 6 runs (109 atoms): 411 to 932 s each on 16 vCPUs (AMD EPYC 9755, Intel Xeon 6975P-C).", "HSE06 search for a lower electronic state in our DFT code, 5 runs (109 atoms): 43 to 71 s each on one H100.", "screened hybrid single point in our DFT code (108 atoms): 38 s on one H200.", "screened hybrid single point with a search for a lower electronic state in our DFT code, 3 runs (109 atoms): 50 to 143 s each on one H100.", "rev-vdW-DF2 single point in our DFT code (108 atoms): 30 s on 16 vCPUs (AMD EPYC).", "rev-vdW-DF2 relaxation with a search for a lower electronic state in our DFT code, 3 runs (109 atoms): 159 to 462 s each on 16 vCPUs (AMD EPYC 9755).", "r²SCAN+rVV10 spin–orbit single point in our DFT code (108 atoms): 22 s on one H100.", "r²SCAN+rVV10 spin–orbit single point with a search for a lower electronic state in our DFT code, 3 runs (109 atoms): 21 to 46 s each on one H100."]}